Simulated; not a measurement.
{"formula": "Cs2PbSe2S", "space_group": "C2/m", "property": "relaxed structure and formation energy", "method": {"name": "r²SCAN+rVV10", "program": "our DFT code"}, "notes": ["A learned potential took the relaxation's first steps, and DFT finished it. No distortion of lower symmetry was looked for, except any that an order of spins or orbitals brings, so the crystal may be unstable against one.", "The values with spin–orbit coupling rest on a further run, with no atom moved. All the others leave it out. In our tests on six compounds, our DFT code and VASP differed by 0.01 eV per atom on average in the coupling's effect on the formation energy.", "The hull is built from a list of measured and predicted phases of these elements, in the same method. Most of those were relaxed by a learned potential and then loosely by DFT, which in a few left the potential's cell as it was.", "Without spin–orbit coupling, which lowers free atoms of Tl, Pb, Bi and Po, the cohesive energy is too high.", "A label such as Cs1 counts that element's sites, in the structure's order.", "The formation energy is relative to bcc Cs, fcc Pb, trigonal Se and orthorhombic S₈.", "Our list of phases has no other structure of this formula, so none was compared."], "caution": "Some of these results are doubtful; see the notes after them.", "values": {"formation_energy_eV_per_atom": -0.943, "energy_above_hull_meV_per_atom": 67, "cohesive_energy_eV_per_atom": 3.13, "band_gap_eV": 1.55, "gap_is_direct": true, "least_direct_gap_eV": 1.55, "density_g_per_cm3": 4.7, "volume_Å3_per_atom": 39.04, "magnetic_order": "none", "formation_energy_with_spin_orbit_eV_per_atom": -0.926, "band_gap_with_spin_orbit_eV": 1.53, "least_direct_gap_with_spin_orbit_eV": 1.53, "dimensions_of_bonding": 3, "is_polar": false, "nearest_neighbours_Å": {"Pb–Se": 2.55, "Pb–S": 2.59, "Cs–Se": 3.43}, "neighbours": {"Cs1": "5 Se at 3.43 to 3.75 Å and 2 S at 3.67 Å [distorted CsSe₅S₂ pentagonal bipyramid]", "Cs2": "5 Se (2 at 3.65, 1 at 3.71 and 2 at 3.75 Å) and 2 S at 4.03 Å [2 more S at 4.74 Å]", "Pb": "2 Se at 2.55 Å and 2 S at 2.59 Å [PbSe₂S₂ tetrahedron, angles 94 to 121°]", "Se1": "1 Pb at 2.55 Å and 5 Cs at 3.43 to 3.75 Å", "Se2": "1 Pb at 2.55 Å and 5 Cs at 3.65 to 3.75 Å", "S": "2 Pb at 2.59 Å (86° apart) and 4 Cs (2 at 3.67 and 2 at 4.03 Å)"}, "shortest_distances_of_other_pairs_Å": {"Pb–Pb": 3.54}, "lowest_mixture_of_other_formulas": [{"formula": "Cs2Se2", "space_group": "Pbam", "share_of_atoms": 0.667, "formation_energy_eV_per_atom": -1.179, "structure_is_by_analogy": true}, {"formula": "PbS", "space_group": "Fm-3m", "share_of_atoms": 0.333, "formation_energy_eV_per_atom": -0.671, "structure_is_from": "the Materials Project"}], "energy_above_that_mixture_meV_per_atom": 67}, "structure": {"cell": {"a": 14.718, "b": 7.408, "c": 10.595, "beta": 125.8}, "sites": [["Cs", "4i", 0.0836, 0, 0.354], ["Cs", "4i", 0.295, 0, 0.1719], ["Pb", "4i", 0.3784, 0, 0.806], ["Se", "4i", 0.1885, 0, 0.7623], ["Se", "4i", 0.3939, 0, 0.578], ["S", "4g", 0, 0.2445, 0]], "relaxed_in": "r²SCAN+rVV10", "before_relaxation": {"source": "a calculated one from the Open Quantum Materials Database", "space_group": "C2/m", "cell": {"a": 15.375, "b": 7.545, "c": 10.898, "beta": 126.49}, "sites": [["Cs", "4i", 0.0825, 0, 0.3608], ["Cs", "4i", 0.3087, 0, 0.1836], ["Pb", "4i", 0.3778, 0, 0.8127], ["Se", "4i", 0.1937, 0, 0.7719], ["Se", "4i", 0.3863, 0, 0.5822], ["S", "4g", 0, 0.2465, 0]]}}, "notes_on_the_results": {"notes": ["Through its 2 Se and 2 S, Pb shares an edge with 1 Pb. That count leaves out Cs.", "No moments survive from a start with parallel spins.", "The band gap is direct, at Γ.", "Spin–orbit coupling narrows the gap in r²SCAN+rVV10 little, if at all. In our tests on such compounds of Pb, Bi or Po, that gap was typically 20 to 30% narrower than HSE06's, which may itself be too wide."], "on_the_method": {"known_error": "On compounds with a large volume per atom in our tests, it missed measured formation enthalpies by 0.06 eV per atom and volumes by 1.7% on average. Its competing phases and elements may have used any of our builds. Put on one zero, their energies agreed within 0.13 meV per atom in nine of ten, but about one magnetic run in fifty ended in another state."}}, "run_times": {"relaxation_and_ground_state": ["The learned potential PET-MAD, first guess at the structure, which DFT may not use (12 atoms): 14 s on 4 vCPUs (AMD EPYC).", "Our DFT code, r²SCAN+rVV10 single point, 2 runs (12 atoms): 15 s (16 k-points) and 21 s (24 k-points, spin-polarised) on 4 vCPUs (Intel Xeon).", "Our DFT code, r²SCAN+rVV10 relaxation, 2 runs (12 atoms): 15 s (24 k-points, 7 steps) and 22 s (96 k-points, 2 steps) on 16 vCPUs (Intel Xeon).", "Our DFT code, r²SCAN+rVV10 single point with band energies (12 atoms, 24 k-points, bands at 65 k-points): 12 s on 16 vCPUs (Intel Xeon).", "Our DFT code, r²SCAN+rVV10 single point with band energies (12 atoms, 24 k-points, bands at 5 k-points): 15 s on 4 vCPUs (Intel Xeon).", "Our DFT code, r²SCAN+rVV10+SOC single point with band energies (12 atoms, 16 k-points, bands at 7 k-points): 21 s on 16 vCPUs (Intel Xeon).", "Together these used 23 vCPU-minutes."]}}